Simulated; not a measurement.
{"series": "The resistivity of foreign atoms on the Si site 4c (number 1) of TiSi2 (C49)", "what_changes": "the foreign element", "about": "These values are gathered from the members' own records, and the series may have further members that aren't given here. A pair of members is compared in the methods that have both. The methods disagree on it if two put it in opposite orders, each by more than any stated margin, and it's otherwise too close to tell if one is within that margin. Signs are counted likewise. A percentage is null where the mean size is within the margin. Agreement between methods doesn't show that they're right.", "quantities": [{"quantity": "the added resistivity in the dilute limit, in µΩ·cm per at.%, as a mean over directions", "methods_and_checks": ["The cold residual resistivity of a lone relaxed defect, by plane-wave PAW DFT, with no spin–orbit coupling. This method passed its lab check on elemental metals. The main method differed from the measured residual resistivities of 67 solutes and vacancies, in 12 elemental metals, by 30% on average, where our limit for passing is 35%. The 6 vacancies were off by a factor of 1.6 on average (5 too high), and the 12 solutes in cobalt by a factor of 1.6 on average (11 too low). The worst was a magnetic solute, too low by a factor of 4.9 in r²SCAN, but within a quarter in three other functionals. The main method differed from 6 less certain values, among them Ru's only two, by a factor of 2.3 on average. We found no measurement for Rh, Ir or a compound."], "members": [{"member": "H bound to a vacancy on the Si site 4c (number 1)", "r²SCAN": 27.6, "PBEsol": 25.5, "RPBE": 30.3, "LAK": 28.3}, {"member": "B", "r²SCAN": 3.83, "PBEsol": 3.54, "RPBE": 3.55, "LAK": 3.91}, {"member": "C", "r²SCAN": 5.52, "PBEsol": 5.04, "RPBE": 4.77, "LAK": 5.75}, {"member": "N bound to a vacancy on the Si site 4c (number 1)", "r²SCAN": 41.2, "PBEsol": 39.4, "RPBE": 44.0, "LAK": 42.9}, {"member": "O bound to a vacancy on the Si site 4c (number 1)", "note": "Another form lies within 0.04 eV, and may be the real one.", "r²SCAN": 38.7, "PBEsol": 38.0, "RPBE": 41.3, "LAK": 40.0}, {"member": "F bound to a vacancy on the Si site 4c (number 1)", "r²SCAN": 58.3, "PBEsol": 55.8, "RPBE": 62.2, "LAK": 59.4}, {"member": "Al", "r²SCAN": 5.31, "PBEsol": 4.94, "RPBE": 5.3, "LAK": 5.47}, {"member": "P", "r²SCAN": 3.32, "PBEsol": 3.17, "RPBE": 3.18, "LAK": 3.49}, {"member": "Cl", "r²SCAN": 18.0, "PBEsol": 16.6, "RPBE": 17.0, "LAK": 19.5}, {"member": "Co", "note": "The functionals differ widely here. A magnetic defect's scattering depends on how near each puts its spin-split levels to the Fermi level, so the first one's value is no surer than the others'.", "r²SCAN": 35.2, "PBEsol": 57.3, "RPBE": 55.3}, {"member": "Ni", "r²SCAN": 45.2, "PBEsol": 42.3, "RPBE": 47.5, "LAK": 46.4}, {"member": "Ge", "r²SCAN": 0.576, "PBEsol": 0.516, "RPBE": 0.487, "LAK": 0.551}, {"member": "W", "r²SCAN": 38.2, "PBEsol": 39.2, "RPBE": 37.4, "LAK": 36.6}, {"member": "Pt", "r²SCAN": 55.9, "PBEsol": 52.7, "RPBE": 57.9, "LAK": 57.0}], "agreement": {"margin": 0.1, "PBEsol against r²SCAN": {"on_each_member's_sign": {"agree": 14, "disagree": 0}, "on_each_pair's_order": {"agree": 83, "disagree": 7, "too_close_to_tell": 1}, "mean_difference": 0.511, "mean_absolute_difference_as_percent_of_the_mean_size": 10.4, "mean_absolute_difference_in_changes_between_members_as_percent_of_their_mean_size": 19.1}, "RPBE against r²SCAN": {"on_each_member's_sign": {"agree": 14, "disagree": 0}, "on_each_pair's_order": {"agree": 86, "disagree": 5}, "mean_difference": 2.38, "mean_absolute_difference_as_percent_of_the_mean_size": 10.5, "mean_absolute_difference_in_changes_between_members_as_percent_of_their_mean_size": 18.4}, "LAK against r²SCAN": {"on_each_member's_sign": {"agree": 13, "disagree": 0}, "on_each_pair's_order": {"agree": 78, "disagree": 0}, "mean_difference": 0.586, "mean_absolute_difference_as_percent_of_the_mean_size": 3.2, "mean_absolute_difference_in_changes_between_members_as_percent_of_their_mean_size": 3.9}}}]}